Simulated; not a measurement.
{"formula": "FeRh4CuAl2", "space_group": "P4/mmm", "property": "plasma frequency and Fermi velocity", "method": {"name": "r²SCAN", "program": "The DFT code and BoltzTraP2 26.3.1", "known_error": "In our tests on 28 metals, its plasma frequencies missed the measured ones by 13% in the median and were mostly too high, most of all in the magnets Fe and FeSn, at 1.7 and 2.6 times the measured."}, "notes": ["BoltzTraP2 interpolated the bands from 468 irreducible k-points. The sums over the Fermi surface are at 300 K, without spin–orbit coupling. The plasma frequency is Drude's, unscreened. All electrons are taken to have one mean free path λ, which isn't calculated. Correlations that make electrons heavier are left out.", "These are the figures of the magnetic order that is given, and can change much with that order.", "The remaining notes are on the crystal's structure and ground state.", "r²SCAN puts the magnetic metals Cr, Fe and Co too low in energy beside many of their compounds, so one that has been made can seem unstable, most of all where that element is among its competing phases.", "r²SCAN can give a metal moments that are too large, or that the real one lacks, and can choose the wrong order."], "values": {"plasma_frequency_eV": 4.58, "rms_fermi_velocity_1e5_m_per_s": 5.19, "resistivity_times_mean_free_path_1e-16_ohm_m2": 14.7, "lowest_plasma_frequency_eV": 4.48, "highest_plasma_frequency_eV": 4.63, "resistivity_times_mean_free_path_along_best_axis_1e-16_ohm_m2": 14.6, "resistivity_times_mean_free_path_along_worst_axis_1e-16_ohm_m2": 14.8, "spin_polarisation_of_current_percent": 45}, "structure": {"cell": {"a": 4.199, "c": 5.949}, "sites": [["Fe", "1a", 0, 0, 0], ["Rh", "4i", 0, 0.5, 0.2486], ["Cu", "1d", 0.5, 0.5, 0.5], ["Al", "1b", 0, 0, 0.5], ["Al", "1c", 0.5, 0.5, 0]], "relaxed_in": "r²SCAN", "starting_structure": "a calculated one from the Open Quantum Materials Database"}, "ground_state": {"method": "r²SCAN", "program": "dft", "energy_above_hull_meV_per_atom": 8, "magnetic_order": "ferromagnetic"}, "notes_on_the_results": {"notes": ["The plasma frequency is 4.63 eV in the ab plane and 4.48 along c, with a root mean square of 4.58.", "The resistivity times λ is 14.8 × 10⁻¹⁶ Ω m² in the ab plane and 14.6 along c, with a harmonic mean of 14.7.", "The mean plasma frequency is 3.90 eV for the majority spin and 2.39 eV for the minority spin, which add in squares. In these sums the two spins have 0.17 and 0.22 states per eV and atom, with root-mean-square velocities of 6.62 and 3.65 × 10⁵ m/s. With one relaxation time, the current's spin polarisation is 45%, in favour of the majority spin."]}, "run_times": {"this_property": ["r²SCAN single point with band energies, 5 runs (8 atoms, 1,152 k-points, spin-polarised): from 10 s (bands at 189 k-points) to 23 s (bands at 468 k-points) on 16 vCPUs (AMD EPYC), summing to 90 s.", "BoltzTraP2, band interpolation and Boltzmann transport, 3 runs (8 atoms, 12 bands): from 28 s (468 irreducible k-points) to 33 s (84 irreducible k-points) on 4 vCPUs (AMD EPYC), summing to 91 s.", "Together these used 30 vCPU-minutes."]}}